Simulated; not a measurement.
{"material": "amorphous Ta₅₄Hf₂₅Ti₆Te₁₅ oxide", "family": "optical oxide films and glasses", "design": {"base": "Ta", "second": "Ti", "second_percent": 6, "third": "Hf", "third_percent": 25, "fourth": "Te", "fourth_percent": 15}, "nominal_atomic_percent": {"Hf": 7.65, "O": 69.42, "Ta": 16.51, "Te": 4.59, "Ti": 1.83}, "method": "One cell of this glass, which learned potentials quenched from the melt and DFT then relaxed. One cell's values scatter about the glass's. Springs kept the hot anions from pairing. So fast a quench leaves more disorder than a real glass has, and the composition may really crystallise or unmix. VASP then calculated the cells in r²SCAN+rVV10 at one k-point, without spin. A cell counts as relaxed if no force is over 0.15 eV/Å. A learned potential proposes how the ions follow a strain or a field, and directions in which it slides are pinned. That can leave one cell's modulus a fifth too high. The moduli are Voigt's averages, an upper bound. Neighbours are counted within 1.32 times the cation's usual distance to its three nearest anions, and their means are over the cations. The mean bond length averages each kind of bond's median. The formation energy is from the elements' crystals and molecules, whose runs had their own cutoff and k-meshes, with no correction. The electrons' responses are plain r²SCAN's. The spectrum is of independent electrons on a finer mesh, with the empty bands raised by HSE06's shift. Tauc's line is fitted where α is 30,000 to 200,000 per cm, and no gap is given where it ends well below the cells' lowest transitions. The index is at 633 nm, from ε∞ in a finite field, with that spectrum's dispersion.", "check_against_measurements": {"summary": "Against measurements on dense films and bulk glasses of oxides and oxynitrides, this method's mean error, and its root-mean-square error in a change, were: density 1% low and 5% (45 cases); Young's modulus 18% low and 21% (29 cases); index 1% high and 3% (34 cases); dielectric constant κ 3% low and 37% (76 cases); Tauc gap 13% low and 23% (31 cases, and 1 with no value). Over amorphous materials of all sorts, they were 1% high and 2% for 50 bond lengths, and 1% high and 13% for 53 coordination numbers. No formation energy or thermal conductivity was compared.", "properties": {"density": {"bar": "met", "least_change_taken_as_resolved": "12%"}, "Young's modulus": {"bar": "missed, with an error in a change of 21% (23% among films), against a bar of 11% and 64% for predicting no change", "least_change_taken_as_resolved": "26%"}, "refractive index": {"bar": "missed, with an error in a change of 4.1% among films, against a bar of 3.5% and 19% for predicting no change", "least_change_taken_as_resolved": "7%"}, "dielectric constant κ": {"bar": "missed, with an error in a change of 37% (45% among films), against a bar of 15% and 90% for predicting no change", "least_change_taken_as_resolved": "57%"}, "Tauc gap": {"bar": "missed, with an error in a change of 23%, against a bar of 9% and 39% for predicting no change", "least_change_taken_as_resolved": "26%"}, "mean bond length": {"bar": "missed, with an error in a change of 2.7% among films, against a bar of 2% and 22% for predicting no change", "least_change_taken_as_resolved": "4%"}, "mean coordination number": {"bar": "missed, with an error in a change of 13% (15% among films), against a bar of 10% and 69% for predicting no change", "least_change_taken_as_resolved": "17%"}}}, "atoms_in_the_cell": {"Hf": 8, "O": 68, "Ta": 16, "Te": 4, "Ti": 2}, "density_g_per_cm3": 6.916, "youngs_modulus_gpa": 91.708, "mean_coordination": 5.633, "mean_bond_length_angstrom": 2.014, "formation_energy_ev_per_atom": -2.963, "static_dielectric_constant": 16.772, "refractive_index": 2.037, "tauc_gap_ev": 4.483, "bulk_modulus_gpa": 77.773, "shear_modulus_gpa": 35.178, "electronic_dielectric_constant": 3.985, "hse06_gap_between_levels_at_gamma_ev": 4.284, "failures": [], "structure_from_the_learned_potential": {"cubic_cell_side_angstrom": 11.31, "positions_angstrom": {"Hf": [[9.644, 8.434, 10.891], [10.34, 8.079, 7.503], [8.653, 0.162, 3.308], [6.091, 8.048, 5.387], [6.268, 2.385, 5.268], [1.405, 6.063, 8.643], [0.541, 4.542, 3.924], [3.153, 3.678, 6.388]], "O": [[1.783, 2.881, 3.14], [7.546, 6.655, 5.193], [2.08, 4.741, 5.178], [3.073, 5.171, 7.88], [2.514, 11.025, 5.659], [4.925, 3.591, 9.114], [7.709, 8.202, 0.507], [5.111, 6.929, 7.0], [11.046, 4.74, 8.552], [10.926, 7.666, 0.947], [3.138, 7.319, 1.886], [2.263, 8.371, 11.278], [8.387, 0.141, 7.95], [7.051, 1.771, 9.698], [4.937, 10.568, 1.363], [9.477, 1.155, 10.157], [0.867, 9.063, 4.571], [9.766, 1.081, 1.973], [5.754, 11.221, 7.931], [6.265, 9.5, 3.98], [11.023, 10.078, 10.665], [5.516, 1.718, 3.036], [10.389, 1.706, 7.876], [8.842, 3.524, 9.686], [6.882, 10.542, 10.308], [2.513, 7.84, 8.578], [7.006, 5.368, 8.624], [7.796, 1.189, 4.683], [1.06, 5.842, 2.445], [3.723, 9.608, 3.311], [11.062, 3.267, 5.409], [9.78, 8.46, 5.646], [0.603, 1.319, 0.677], [4.596, 9.209, 6.324], [5.229, 8.533, 0.308], [10.68, 3.41, 2.674], [0.302, 9.679, 7.67], [7.29, 9.086, 6.694], [10.11, 5.57, 4.572], [3.233, 0.625, 3.154], [9.005, 3.809, 7.174], [5.176, 4.234, 6.519], [9.659, 9.792, 3.415], [6.857, 2.246, 7.236], [2.673, 10.912, 0.088], [3.387, 2.307, 0.955], [4.038, 1.691, 7.254], [8.869, 8.88, 8.98], [7.053, 11.118, 2.233], [0.475, 6.826, 7.094], [1.424, 5.729, 10.743], [0.088, 7.826, 9.499], [9.22, 6.462, 10.236], [8.9, 10.243, 0.646], [4.372, 1.04, 10.124], [0.492, 0.536, 3.716], [5.81, 8.666, 8.99], [5.201, 6.838, 3.922], [5.754, 6.026, 0.971], [5.208, 0.333, 5.197], [4.129, 2.807, 4.777], [4.567, 6.488, 9.639], [3.388, 10.136, 8.268], [1.64, 2.902, 7.472], [9.126, 6.315, 7.287], [4.033, 4.432, 2.575], [7.465, 3.923, 4.853], [1.566, 9.782, 2.117]], "Ta": [[10.236, 0.288, 0.171], [3.212, 9.457, 1.261], [1.86, 10.596, 3.906], [7.317, 9.973, 8.302], [1.29, 6.855, 0.87], [8.509, 2.031, 8.42], [11.148, 3.241, 7.23], [5.23, 10.975, 3.35], [8.616, 5.224, 5.61], [4.056, 11.1, 6.764], [3.738, 2.507, 2.912], [6.789, 9.916, 0.657], [5.447, 1.797, 8.787], [4.54, 6.177, 2.381], [8.974, 5.203, 8.915], [5.165, 5.249, 8.121]], "Te": [[1.34, 9.382, 9.231], [6.134, 7.114, 10.64], [10.556, 8.253, 3.984], [2.625, 1.387, 10.836]], "Ti": [[4.284, 8.346, 8.037], [0.257, 1.945, 2.444]]}}, "structure_relaxed_by_dft": {"cubic_cell_side_angstrom": 11.305, "positions_angstrom": {"Hf": [[9.643, 8.426, 10.889], [10.318, 8.094, 7.489], [8.653, 0.122, 3.341], [6.092, 8.041, 5.404], [6.238, 2.383, 5.267], [1.394, 6.071, 8.63], [0.536, 4.531, 3.904], [3.143, 3.673, 6.393]], "O": [[1.765, 2.864, 3.153], [7.548, 6.649, 5.205], [2.049, 4.731, 5.187], [3.064, 5.186, 7.86], [2.492, 11.037, 5.679], [4.906, 3.596, 9.108], [7.697, 8.185, 0.49], [5.114, 6.939, 6.993], [11.048, 4.746, 8.518], [10.916, 7.662, 0.962], [3.137, 7.331, 1.872], [2.245, 8.372, 11.266], [8.386, 0.143, 7.93], [7.054, 1.793, 9.704], [4.939, 10.563, 1.368], [9.465, 1.14, 10.145], [0.893, 9.037, 4.574], [9.751, 1.05, 1.99], [5.754, 11.224, 7.932], [6.296, 9.525, 4.005], [11.03, 10.065, 10.671], [5.512, 1.724, 3.045], [10.394, 1.708, 7.873], [8.873, 3.521, 9.677], [6.87, 10.559, 10.299], [2.505, 7.849, 8.591], [7.006, 5.358, 8.586], [7.765, 1.168, 4.681], [1.09, 5.834, 2.441], [3.732, 9.604, 3.31], [11.035, 3.238, 5.37], [9.793, 8.476, 5.624], [0.591, 1.312, 0.669], [4.597, 9.216, 6.328], [5.234, 8.518, 0.307], [10.668, 3.422, 2.625], [0.305, 9.681, 7.675], [7.298, 9.068, 6.705], [10.111, 5.571, 4.549], [3.24, 0.616, 3.172], [9.01, 3.804, 7.161], [5.17, 4.233, 6.509], [9.68, 9.742, 3.375], [6.864, 2.25, 7.238], [2.694, 10.916, 0.102], [3.367, 2.297, 0.958], [4.054, 1.708, 7.248], [8.87, 8.89, 8.986], [7.06, 11.123, 2.228], [0.47, 6.85, 7.084], [1.417, 5.718, 10.725], [0.089, 7.831, 9.493], [9.232, 6.466, 10.222], [8.881, 10.222, 0.641], [4.368, 1.047, 10.124], [0.488, 0.521, 3.71], [5.809, 8.664, 8.987], [5.202, 6.876, 3.918], [5.744, 6.021, 0.981], [5.19, 0.338, 5.205], [4.107, 2.795, 4.786], [4.567, 6.485, 9.641], [3.394, 10.13, 8.279], [1.639, 2.881, 7.479], [9.135, 6.314, 7.277], [4.009, 4.432, 2.607], [7.461, 3.909, 4.863], [1.562, 9.775, 2.12]], "Ta": [[10.22, 0.275, 0.178], [3.213, 9.453, 1.269], [1.864, 10.593, 3.918], [7.31, 9.973, 8.314], [1.29, 6.851, 0.856], [8.509, 2.025, 8.416], [11.143, 3.238, 7.2], [5.248, 10.983, 3.348], [8.621, 5.21, 5.604], [4.051, 11.107, 6.758], [3.718, 2.508, 2.918], [6.784, 9.912, 0.654], [5.455, 1.809, 8.779], [4.527, 6.176, 2.397], [8.971, 5.204, 8.907], [5.154, 5.259, 8.111]], "Te": [[1.337, 9.389, 9.227], [6.132, 7.082, 10.667], [10.589, 8.233, 3.98], [2.636, 1.385, 10.826]], "Ti": [[4.281, 8.359, 8.044], [0.236, 1.943, 2.428]]}}, "run_times": ["melt and quench on the learned potential PET-MAD-S 1.6 (with VASP's single points, to correct its pressure), 6 runs (98 to 102 atoms): 6,262 to 8,311 s each on 4 vCPUs (AMD EPYC, Intel Xeon).", "r²SCAN+rVV10 relaxation in VASP, 6 runs (98 to 102 atoms): 548 to 2,011 s each on 16 vCPUs (AMD EPYC, Intel Xeon).", "r²SCAN response to a field in VASP, 4 runs (98 atoms): 985 to 2,641 s each on 16 vCPUs (AMD EPYC, Intel Xeon).", "r²SCAN+rVV10 force constants in VASP, 4 runs (98 atoms): 777 to 1,087 s each on 16 vCPUs (AMD EPYC).", "r²SCAN+rVV10 elastic constants in VASP, 5 runs (98 to 102 atoms): 1,099 to 1,535 s each on 16 vCPUs (AMD EPYC, Intel Xeon).", "HSE06 levels in VASP, 4 runs (98 atoms): 228 to 293 s each on 16 vCPUs (AMD EPYC).", "r²SCAN optical spectrum in VASP, 4 runs (98 atoms): 692 to 1,134 s each on 16 vCPUs (AMD EPYC, Intel Xeon).", "r²SCAN response to a field in VASP (again, by damped steps, as the Born charges had missed their sum rule) (98 atoms): 4,513 s on 16 vCPUs (AMD EPYC).", "r²SCAN+rVV10 elastic constants in VASP, with no result: 1,479 s on 16 vCPUs (AMD EPYC)."]}